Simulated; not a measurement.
{"formula": "ZnAl2Te2Se2", "space_group": "P1", "property": "piezoelectric response", "method": {"name": "r²SCAN+rVV10, from the Berry phases and stresses of strained cells, the Born charges and the vibrations at Γ, at 0 K, with the response to a field in r²SCAN", "program": "dft", "known_error": "In our tests of r²SCAN on three crystals like wurtzite, d₃₃ was 2 to 20% from the measured one, and a soft crystal's coefficients, or those whose electrons' and atoms' parts largely cancel, can be much further off."}, "notes": ["The coefficients are the independent ones of one domain, in Voigt's notation, with x along a and y in the plane of a and b. e is for a held strain, and d for a free crystal. Both change sign in the inverted crystal.", "The values leave out spin–orbit coupling.", "The remaining notes are on the crystal's structure and ground state.", "The gap in r²SCAN+rVV10 is typically 20 to 30% too narrow, by our tests.", "With spin–orbit coupling a gap in r²SCAN+rVV10 is usually too narrow, so it needn't be nearer the real one than the gap without."], "caution": "Some of these results are doubtful; see the notes after them.", "structure": {"cell": {"a": 5.733, "b": 5.808, "c": 6.93, "alpha": 113.56, "beta": 114.03, "gamma": 90.07}, "sites": [["Zn", "1a", 0, 0, 0], ["Al", "1a", 0.502, 0.4652, 0.0053], ["Al", "1a", 0.726, 0.2356, 0.5032], ["Te", "1a", 0.1307, 0.6093, 0.7305], ["Te", "1a", 0.8967, 0.8536, 0.275], ["Se", "1a", 0.3724, 0.3689, 0.259], ["Se", "1a", 0.6094, 0.1067, 0.7481]], "relaxed_in": "r²SCAN+rVV10", "starting_structure": "a calculated one from the Open Quantum Materials Database"}, "values": {"largest_longitudinal_e_C_per_m2": 0.14, "largest_longitudinal_d_pC_per_N": 1.7, "largest_shear_d_pC_per_N": 3.0, "size_of_hydrostatic_d_pC_per_N": 0.7, "largest_longitudinal_g_mV_m_per_N": 21.6, "largest_thickness_coupling_k2_percent": 0.3, "largest_shear_thickness_coupling_k2_percent": 0.4, "largest_clamped_film_e31f_C_per_m2": 0.1, "largest_harvesting_figure_GPa": 0.11, "e_C_per_m2": {"e11": -0.03, "e12": -0.03, "e13": -0.04, "e14": 0.07, "e15": -0.02, "e16": 0.0, "e21": -0.02, "e22": -0.02, "e23": -0.02, "e24": 0.02, "e25": 0.07, "e26": 0.0, "e31": 0.0, "e32": 0.01, "e33": 0.0, "e34": -0.01, "e35": -0.03, "e36": 0.09}, "d_pC_per_N": {"d11": -0.5, "d12": 0.1, "d13": -0.2, "d14": 2.0, "d15": -0.5, "d16": 0.1, "d21": 0.0, "d22": -0.2, "d23": -0.2, "d24": 0.4, "d25": 2.1, "d26": -0.1, "d31": 0.0, "d32": 0.1, "d33": -0.1, "d34": -0.4, "d35": -0.9, "d36": 2.7}}, "ground_state": {"method": "r²SCAN+rVV10", "program": "dft", "energy_above_hull_meV_per_atom": 17, "magnetic_order": "none"}, "notes_on_the_results": {"notes": ["Elastic constants, with the atoms free and no field: C₁₁ = 59.5, C₁₂ = 29.7, C₁₃ = 33.5, C₂₂ = 61.5, C₂₃ = 32.6, C₃₃ = 64.7, C₄₄ = 35.9, C₅₅ = 35.3 and C₆₆ = 33.3 GPa, among others.", "The longitudinal e is largest in size along (x, y, z) = (−0.54, −0.60, 0.60), at +0.14 C/m². Of that, −0.57 comes from the electrons with the atoms held, and +0.71 from the atoms' shifts.", "A plate's most nearly longitudinal thickness vibration has a coupling k² of up to 0.3%, with the plate's normal along (x, y, z) = (−0.58, −0.58, 0.57). Along it, the static permittivity with the cell held is 9.0, and the stiffness against stretching is 95 GPa. A shear thickness vibration's k² is up to 0.4%, with the normal along (x, y, z) = (0.08, −0.66, 0.75). Its motion is along (x, y, z) = (1.00, 0.06, −0.06), with an e of 0.10 C/m² in size and a stiffness at zero field of 33.9 GPa. The static permittivity along that normal is 9.2.", "In a film that its substrate holds in the plane, the transverse coefficient e₃₁,f, which is the charge on its faces for a stretch in the plane, is up to 0.10 C/m² in size, with the film's normal along (x, y, z) = (0.06, 0.06, 1.00). With that normal, e₃₁,f is +0.10 C/m² for a stretch along (x, y, z) = (0.69, 0.72, −0.09), against −0.09 for one across that. Of the +0.10, −0.49 comes from the electrons with the atoms held, and +0.59 from the atoms' shifts, to which the vibration at 290 cm⁻¹ (83% Al and 14% Te, by kinetic energy) gives +0.36. The harvesting figure e₃₁,f²/ε is up to 0.11 GPa, with the normal along (x, y, z) = (0.99, 0.17, 0.00), where e₃₁,f is 0.09 C/m² in size and the film's relative permittivity is 8.9.", "In size, the largest longitudinal d is 1.7 pC/N, along (x, y, z) = (−0.54, −0.59, 0.60). The largest voltage coefficient g of a plate with electrodes on its faces, which is d over the free crystal's permittivity, both along its normal, is 21.6 mV m/N, along (x, y, z) = (−0.57, −0.57, 0.59). The largest shear coefficient of any cut is 3.0 pC/N in size, with the field along (x, y, z) = (0.07, −0.65, 0.76), and the shear in a plane that contains the field. The hydrostatic coefficient, which is the polarisation that an equal pressure on all sides gives, is 0.7 pC/N in size.", "The electrons' and the atoms' parts largely cancel, so e and the figures that follow from it are rough."]}, "run_times": {"this_property": ["r²SCAN+rVV10 finite-difference Γ-point phonons with their ground state (7 atoms, 96 k-points): 2.2 min on 16 vCPUs (Intel Xeon).", "r²SCAN DFPT permittivity and Born charges with their ground state (7 atoms, 96 k-points, 180-point k-mesh for the density and further k-points of its own for the field's response): 61 s on 16 vCPUs (AMD EPYC).", "r²SCAN+rVV10 single point with Berry-phase polarisation, 13 runs (7 atoms, 100 k-points): 30 to 47 s each on 4 vCPUs (Intel Xeon), summing to 8.0 min.", "Together these used 83 vCPU-minutes."]}}